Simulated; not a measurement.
{"formula": "BaPt5Sn3", "space_group": "Cmcm", "property": "relaxed structure and formation energy", "method": {"name": "r²SCAN", "program": "our DFT code", "known_error": "On alloys and other crystals with few anions or none in our tests, it missed measured formation enthalpies by 0.05 eV per atom and volumes by 1.5% on average. Its competing phases and elements may have used any of our builds. Put on one zero, their energies agreed within 0.13 meV per atom in nine of ten, but about one magnetic run in fifty ended in another state."}, "notes": ["A learned potential took the relaxation's first steps, and DFT finished it. No distortion of lower symmetry was looked for, except any that an order of spins or orbitals brings, so the crystal may be unstable against one.", "The values with spin–orbit coupling rest on a further run, with no atom moved. All the others leave it out. In our tests on six compounds, our DFT code and VASP differed by 0.01 eV per atom on average in the coupling's effect on the formation energy.", "The hull is built from a list of measured and predicted phases of these elements, in the same method. Most of those were relaxed by a learned potential and then loosely by DFT, which in a few left the potential's cell as it was.", "In our tests the cohesive energies of 22 transition metals missed by 0.4 eV per atom on average, and a compound carries its elements' errors in proportion.", "The states at the Fermi level are averaged over about 0.1 eV.", "A label such as Pt1 counts that element's sites, in the structure's order.", "The formation energy is relative to bcc Ba, fcc Pt and grey Sn.", "Our list of phases has no other structure of this formula, so none was compared.", "r²SCAN puts grey tin, the reference for Sn, about 0.1 eV per atom too far below white tin, the metal (against the real difference in Mehl et al., arXiv:2010.07168). So a metal's formation energy can be about 0.1 eV too high for each Sn atom, as our fit to measured intermetallics also finds, with a wide scatter. That changes its energy above the hull only where elemental Sn is a competing phase."], "structure": {"cell": {"a": 4.208, "b": 13.735, "c": 13.549}, "sites": [["Ba", "4c", 0, 0.1709, 0.25], ["Pt", "4a", 0, 0, 0], ["Pt", "8f", 0, 0.1903, 0.5787], ["Pt", "8f", 0, 0.4685, 0.1459], ["Sn", "4c", 0, 0.9028, 0.25], ["Sn", "8f", 0, 0.3726, 0.5322]], "relaxed_in": "r²SCAN", "before_relaxation": {"source": "a calculated one from the Alexandria database", "space_group": "Cmcm", "cell": {"a": 4.245, "b": 13.84, "c": 13.658}, "sites": [["Ba", "4c", 0, 0.1726, 0.25], ["Pt", "4a", 0, 0, 0], ["Pt", "8f", 0, 0.1894, 0.5794], ["Pt", "8f", 0, 0.4686, 0.1456], ["Sn", "4c", 0, 0.9047, 0.25], ["Sn", "8f", 0, 0.3718, 0.5327]]}}, "values": {"formation_energy_eV_per_atom": -0.648, "energy_above_hull_meV_per_atom": 44, "cohesive_energy_eV_per_atom": 5.12, "band_gap_eV": 0.0, "states_at_fermi_level_per_eV_per_atom": 0.37, "unenhanced_sommerfeld_coefficient_mJ_per_K2_per_mol_of_atoms": 0.88, "density_g_per_cm3": 12.46, "volume_Å3_per_atom": 21.76, "magnetic_order": "none", "formation_energy_with_spin_orbit_eV_per_atom": -0.605, "band_gap_with_spin_orbit_eV": 0.0, "states_at_fermi_level_with_spin_orbit_per_eV_per_atom": 0.4, "dimensions_of_bonding": 3, "is_polar": false, "nearest_neighbours_Å": {"Pt–Sn": 2.58, "Ba–Pt": 3.67}, "neighbours": {"Ba": "10 Pt (4 at 3.67, 4 at 3.76 and 2 at 4.12 Å), 7 Sn (4 at 3.67, 1 at 3.68 and 2 at 3.82 Å) and 2 Ba at 4.21 Å", "Pt1": "4 Sn at 2.77 Å and 6 Pt (2 at 2.82 and 4 at 2.92 Å)", "Pt2": "4 Sn (1 at 2.58, 1 at 2.65 and 2 at 2.73 Å), 5 Pt (1 at 2.82, 2 at 3.16 and 2 at 3.42 Å) and 2 Ba at 3.67 Å", "Pt3": "4 Sn (1 at 2.67, 2 at 2.69 and 1 at 2.75 Å), 5 Pt (1 at 2.82, 2 at 2.92 and 2 at 3.16 Å) and 2 Ba at 3.76 Å", "Sn1": "6 Pt (2 at 2.65 and 4 at 2.69 Å) and 3 Ba (1 at 3.68 and 2 at 3.82 Å) [2 more Pt at 3.64 Å]", "Sn2": "7 Pt at 2.58 to 2.77 Å, 1 Sn at 3.61 Å and 2 Ba at 3.67 Å"}, "lowest_mixture_of_other_formulas": [{"formula": "PtSn", "space_group": "P6_3/mmc", "share_of_atoms": 0.667, "formation_energy_eV_per_atom": -0.607, "structure_is_from": "the Materials Project"}, {"formula": "BaPt2", "space_group": "Fd-3m", "share_of_atoms": 0.333, "formation_energy_eV_per_atom": -0.863, "structure_is_from": "the Materials Project"}], "energy_above_that_mixture_meV_per_atom": 44}, "notes_on_the_results": {"notes": ["No lower state came from starting with parallel spins."]}, "run_times": {"relaxation_and_ground_state": ["The learned potential PET-MAD, first guess at the structure, which DFT may not use (18 atoms): 15 s on 4 vCPUs (AMD EPYC).", "Our DFT code, r²SCAN single point, 2 runs (18 atoms): 31 s (80 k-points, light settings) and 48 s (24 k-points, spin-polarised) on 4 vCPUs (Intel Xeon).", "Our DFT code, r²SCAN single point, 3 runs (18 atoms): from 16 s (80 k-points, spin-polarised, light settings) to 41 s (240 k-points) on 16 vCPUs (Intel Xeon), summing to 76 s.", "Our DFT code, r²SCAN relaxation, 2 runs (18 atoms): 39 s (240 k-points, 5 steps) and 64 s (96 k-points, 6 steps) on 16 vCPUs (Intel Xeon).", "Our DFT code, r²SCAN single point with band energies (18 atoms, 180 k-points, bands at 130 k-points): 62 s on 16 vCPUs (Intel Xeon).", "Our DFT code, r²SCAN single point with density of states (18 atoms, 96 k-points, 768-point k-mesh for the density of states): 66 s on 16 vCPUs (Intel Xeon).", "Our DFT code, r²SCAN+SOC single point with density of states (18 atoms, 96 k-points, 768-point k-mesh for the density of states): 2.9 min on 16 vCPUs (Intel Xeon).", "Together these used 2.2 vCPU-hours."]}}